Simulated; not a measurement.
{"title": "On bare bixbyite Y₂O₃(111), one Y atom takes 3 Cl and then 1 TMEDA", "sort": "ligand addition", "process": "A model of a step in thermal atomic layer etching. Materials and reagents are varied systematically, so this pair needn't be a known or workable etch.", "surface": "bare bixbyite Y₂O₃(111). The reacting atom is one of the top Y atoms, chosen for its low coordination. It starts with 5 O as neighbours.", "notation": "Each energy is that of its equation's right side less the left, so it's negative where energy is released. What isn't in square brackets is a gas. TMEDA is tetramethylethylenediamine.", "series": [{"series": "On oxides, a metal atom takes 3 Cl and then 1 TMEDA", "what_changes": "the surface", "here": "bare bixbyite Y₂O₃(111)"}, {"series": "On the (111) face of a bixbyite oxide, a metal atom takes 3 Cl and then 1 TMEDA", "what_changes": "the compound", "here": "Y₂O₃"}, {"series": "On bare bixbyite Y₂O₃(111), one Y atom takes 3 Cl and then 1 of a neutral base", "what_changes": "the ligand", "here": "TMEDA"}], "method": {"slab": "The slab was cut from the bulk crystal, with 3 trilayers, of which the lowest is held. Its back is bare and relaxed. For this record DFT relaxed all but the 40 held atoms of the slab's 120 (Y₄₈O₇₂), in a periodic cell of 14.97 by 14.97 Å at 120° (1.94 nm²) that is 27.5 Å high.", "dft": "Plane-wave PAW DFT in our DFT code, with a cutoff of 570 eV (around which the plane waves fade out), the Γ point alone, Gaussian smearing of 0.02 eV and a dipole correction. Each gas is one molecule in a box, at the same cutoff. Structures were converged on r²SCAN+rVV10's own forces, to 0.03 eV/Å unless a doubt says otherwise, by our optimiser, in which a learned potential only chooses the next point. Each energy is then a single point with a search for lower electronic states, magnetic ones included. The values in HSE06-D3(BJ), rev-vdW-DF2, RPBE and ωB97M-V are such single points on r²SCAN+rVV10's structures, and not those methods' own minima or saddles. RPBE has no dispersion term, so can put a state that dispersion binds, as it does a large adsorbed molecule, far too high. The values on a finer k-mesh are single points on the same structures.", "search": "Each changed surface was searched with the potential PET-MAD-S 1.6, learned from r²SCAN without spin, with D3(BJ) added, in 480 to 864 relaxations from random starts, short hot dynamics, ligands placed anew, hops of anions and hops of protons. Only forms in which every ligand is whole and bonded to the reacting atom, and no other metal atom has moved by over 1.6 Å, were counted. Those counts include a deeper search, from new starts and with more moves of anions, for the surface with 3 Cl on its Y atom and 3 H on its O atoms, the surface with 3 Cl and 1 TMEDA on its Y atom and 3 H on its O atoms and the surface without its Y atom and with 3 H in its place. Some of its starts had the Cl and OH where other ligands' searches had put them. The vacancy was also searched without the limit on moves, which gained 0.1 eV at most. Molecules' shapes and spins were searched with the learned potential OrbMol-v2. DFT relaxed the lowest one or few of each, and its own lowest is given. A lower form may exist.", "crystal": "The bulk crystal is Y₂O₃ in the space group Ia-3, relaxed in r²SCAN+rVV10, with a 3×3×3 mesh of k-points."}, "known_errors": ["This sort of step hasn't been checked against measurements on surfaces.", "A search with twice the effort and another seed led DFT to a form of one of the changed surfaces over 0.1 eV lower in 11 of 46 repeated cases (by up to 1.33 eV). Those repeats were made without any deeper search. On halides, slabs with 1.5 to 2.1 times the atoms changed 12 cases' energies by 0.076 eV on average (2.1% of their mean size), and by at most 0.22. VASP, on the same structures and where it found the same total moments, changed 26 cases' energies by 0.035 eV on average (1.3% of their mean size), and by at most 0.18. A finer k-mesh changed 24 cases' energies by 0.007 eV on average (0.2% of their mean size), and by at most 0.08.", "With two or more ligands on the atom, one search alone can miss a far lower form. ", "Molecules and crystals passed our check of the changes between like cases, against measured or tabulated enthalpies, which include the vibrations that these energies lack. r²SCAN+rVV10's mean errors, with their shares of the enthalpies' mean size, were 0.17 eV (5%) for 19 sublimations of halides, 0.10 eV (9%) for 13 gaseous dimers and adducts, 0.31 eV (33%) for 9 gas reactions that each exchange two to four F for Cl (half of it from InF₃ alone) and 0.33 eV (35%) for 4 reactions that form gaseous acetylacetonates. In the first two groups its values mostly lie above the enthalpies. On r²SCAN+rVV10's structures the four shares were 4, 8, 50 and 52% in HSE06-D3(BJ); 11, 10, 39 and 46% in rev-vdW-DF2; 43, 42, 41 and 53% in RPBE; 4, 5, 35 and 24% in ωB97M-V.", "Energies are electronic ones, extrapolated to no smearing, with no zero-point, thermal or entropy terms and no spin–orbit coupling. They hold for this slab and coverage, and the slab's size wasn't varied for this case.", "These are differences between minima. No barrier was calculated, nor any decomposition of the ligands, and each gas is the one written molecule, though some would condense or form larger ones."], "values": [{"quantity": "energy to take up the last ligand", "definition": "[the surface with 3 Cl on its Y atom and 3 H on its O atoms] + TMEDA → [the surface with 3 Cl and 1 TMEDA on its Y atom and 3 H on its O atoms]", "eV": {"r²SCAN+rVV10": -0.77, "HSE06-D3(BJ)": -0.78, "rev-vdW-DF2": -0.69, "RPBE": 0.46, "ωB97M-V": -1.04, "r²SCAN+rVV10 on a finer k-mesh": -0.77}, "agreement": "The 4 methods with dispersion agree on the sign, and span 0.35 eV, or 45% of r²SCAN+rVV10's value. RPBE, without dispersion, has the opposite sign to r²SCAN+rVV10."}, {"quantity": "energy for the atom to leave with its ligands", "definition": "[the surface with 3 Cl and 1 TMEDA on its Y atom and 3 H on its O atoms] → [the surface without its Y atom and with 3 H in its place] + YCl₃(TMEDA)", "eV": {"r²SCAN+rVV10": 6.1, "HSE06-D3(BJ)": 6.29, "rev-vdW-DF2": 5.44, "RPBE": 2.89, "ωB97M-V": 6.57, "r²SCAN+rVV10 on a finer k-mesh": 6.1}, "agreement": "The 4 methods with dispersion agree on the sign, and span 1.13 eV, or 19% of r²SCAN+rVV10's value. RPBE, without dispersion, has the same sign as r²SCAN+rVV10."}, {"quantity": "energy of the whole removal from this site", "definition": "[the starting surface] + 3 HCl + TMEDA → [the surface without its Y atom and with 3 H in its place] + YCl₃(TMEDA)", "eV": {"r²SCAN+rVV10": -2.7, "HSE06-D3(BJ)": -2.62, "rev-vdW-DF2": -2.4, "RPBE": -2.23, "ωB97M-V": -2.62, "r²SCAN+rVV10 on a finer k-mesh": -2.7}, "agreement": "The 4 methods with dispersion agree on the sign, and span 0.30 eV, or 11% of r²SCAN+rVV10's value. RPBE, without dispersion, has the same sign as r²SCAN+rVV10."}, {"quantity": "energy of the whole removal from the bulk crystal", "definition": "[one Y atom's share of the bulk crystal] + 3 HCl + TMEDA → YCl₃(TMEDA) + 1.5 H₂O", "eV": {"r²SCAN+rVV10": -1.29, "HSE06-D3(BJ)": -1.22, "rev-vdW-DF2": -1.16, "RPBE": -1.35, "ωB97M-V": -1.25}, "agreement": "The 4 methods with dispersion agree on the sign, and span 0.13 eV, or 10% of r²SCAN+rVV10's value. RPBE, without dispersion, has the same sign as r²SCAN+rVV10."}], "notes": ["In the search for the surface with 3 Cl on its Y atom and 3 H on its O atoms, the learned potential met a form 0.67 eV below its own lowest, in which a ligand was no longer bonded to the reacting atom, and which DFT didn't calculate. That form was passed over, so the state may be metastable.", "With 3 Cl, 3 of the surface's own O have changed site. That state's energy includes this, on which the methods can differ much.", "In the search for the surface with 3 Cl and 1 TMEDA on its Y atom and 3 H on its O atoms, the learned potential met a form 0.60 eV below its own lowest, in which a ligand was no longer bonded to the reacting atom, and which DFT didn't calculate. That form was passed over, so the state may be metastable.", "With 3 Cl and 1 TMEDA, 1 Cl lies under the surface, and no way there was calculated. So that state's energy isn't that of binding on top.", "With 3 Cl and 1 TMEDA, 2 of the surface's own O have changed site. That state's energy includes this, on which the methods can differ much."], "states": {"about": "All of these are r²SCAN+rVV10's, unless a key names another method. An atom's number is its place in the cell, and a bonded neighbour is any atom within about 1.3 times the sum of the covalent radii. A slab's gap and edges are those of the whole thin slab at its k-points, surface states and underside included, so they aren't the material's own. Where a molecule has no bound empty level, its LUMO is a state of its box. The dipole is the whole cell's, and is positive where its positive end is on top. Numbers differ from state to state. Positions are those of the reacting atom, its ligands and their bonded neighbours, or of the atoms around a vacancy, with the vacuum along +z.", "each": [{"state": "the starting surface", "formula": "Y₄₈O₇₂", "bonded_neighbours_Å": {"Y106": "O115 2.18, O80 2.20, O111 2.24, O109 2.24, O88 2.40"}, "bonds_that_tie_it_to_the_surface_Å": {"Y106": [2.18, 2.2, 2.24, 2.24, 2.4]}, "bader_charges_e": {"Y106": 2.19}, "gap_eV": {"r²SCAN+rVV10": 3.51, "HSE06-D3(BJ)": 4.38}, "band_edges_from_the_vacuum_eV": {"r²SCAN+rVV10": {"highest_filled": -5.7, "lowest_empty": -2.19}, "HSE06-D3(BJ)": {"highest_filled": -6.37, "lowest_empty": -1.99}}, "dipole_e_Å": 0.0, "positions_Å": "O80 9.28 3.36 11.06; O88 9.46 0.75 12.39; Y106 9.36 3.00 13.22; O109 7.29 2.23 13.59; O111 9.39 5.20 13.59; O115 11.37 2.33 13.72"}, {"state": "the surface with 3 Cl on its Y atom and 3 H on its O atoms", "formula": "Y₄₈H₃O₇₂Cl₃", "other_starts_relaxed_by_dft_lie_higher_by_eV": [0.62, 0.99, 1.55, 1.57, 1.78, 1.83], "bonded_neighbours_Å": {"Y106": "O109 2.10, O111 2.15, O88 2.21, Cl125 2.77, Cl121 2.79, Cl126 2.86", "H122": "O80 0.96", "H123": "O115 0.96", "H124": "O120 0.96"}, "bonds_that_tie_it_to_the_surface_Å": {"Y106": [2.1, 2.15, 2.21]}, "ligands'_bonds_to_metal_atoms_Å": ["Cl: Cl121–Y98 2.84, Cl121–Y103 2.80, Cl121–Y106 2.79", "Cl: Cl125–Y99 2.79, Cl125–Y106 2.77, Cl125–Y107 2.94", "Cl: Cl126–Y101 2.78, Cl126–Y104 2.82, Cl126–Y106 2.86"], "rise_from_its_starting_place_Å": -0.03, "bader_charges_e": {"Y106": 2.16, "Cl121": -0.8, "Cl125": -0.8, "Cl126": -0.8, "sum over the ligands": -2.4}, "gap_eV": {"r²SCAN+rVV10": 3.58, "HSE06-D3(BJ)": 4.45}, "dipole_e_Å": 0.04}, {"state": "the surface with 3 Cl and 1 TMEDA on its Y atom and 3 H on its O atoms", "formula": "Y₄₈C₆H₁₉N₂O₇₂Cl₃", "other_starts_relaxed_by_dft_lie_higher_by_eV": [0.0, 0.4, 1.62, 1.83, 1.83, 2.57], "bonded_neighbours_Å": {"Y106": "O115 2.16, O111 2.21, O88 2.45, N132 2.82, N127 2.85, Cl124 2.88, Cl123 2.90, Cl122 2.92", "H121": "O109 0.96", "H125": "O80 0.96", "H126": "O119 0.96"}, "bonds_that_tie_it_to_the_surface_Å": {"Y106": [2.16, 2.21, 2.45]}, "ligands'_bonds_to_metal_atoms_Å": ["Cl: Cl122–Y101 2.98, Cl122–Y104 2.78, Cl122–Y106 2.92", "Cl: Cl123–Y99 2.88, Cl123–Y103 2.96, Cl123–Y106 2.90", "Cl: Cl124–Y53 2.76, Cl124–Y60 2.76, Cl124–Y68 3.06, Cl124–Y106 2.88", "TMEDA: N127–Y106 2.85, N132–Y106 2.82"], "rise_from_its_starting_place_Å": 1.06, "bader_charges_e": {"Y106": 2.2, "Cl122": -0.8, "Cl123": -0.81, "Cl124": -0.81, "N127": -1.05, "N132": -1.06, "sum over the ligands": -2.42}, "gap_eV": {"r²SCAN+rVV10": 3.55, "HSE06-D3(BJ)": 4.4}, "band_edges_from_the_vacuum_eV": {"r²SCAN+rVV10": {"highest_filled": -5.23, "lowest_empty": -1.68}, "HSE06-D3(BJ)": {"highest_filled": -5.91, "lowest_empty": -1.51}}, "dipole_e_Å": 0.45, "positions_Å": "Y53 11.14 4.27 9.76; Y60 7.36 4.37 9.91; Y68 9.11 1.09 10.28; O80 11.22 8.77 14.35; O88 9.49 0.80 12.41; Y99 7.41 -0.09 13.07; Y101 11.41 6.69 13.11; Y103 11.55 0.07 13.20; Y104 7.50 6.65 13.19; Y106 9.33 2.37 14.28; O109 16.78 5.21 14.36; O111 7.23 2.08 13.66; O115 11.45 2.19 13.89; O119 14.90 2.04 14.26; H121 16.70 5.32 15.31; Cl122 9.35 5.26 14.73; Cl123 9.38 -0.40 15.15; Cl124 9.31 3.76 11.77; H125 11.32 8.81 15.30; H126 14.70 1.97 15.20; N127 10.74 2.72 16.74; C128 11.50 1.48 17.00; C129 11.71 3.81 16.66; C130 9.82 2.99 17.85; C131 8.59 2.10 17.81; N132 7.75 2.34 16.62; C133 6.71 1.29 16.58; C134 7.07 3.63 16.73; H135 12.15 1.29 16.15; H136 12.11 1.59 17.91; H137 10.83 0.63 17.12; H138 12.35 3.66 15.78; H139 12.33 3.85 17.56; H140 11.20 4.76 16.54; H141 9.52 4.04 17.79; H142 10.32 2.85 18.82; H143 8.00 2.26 18.73; H144 8.88 1.05 17.79; H145 6.07 1.44 15.71; H146 7.18 0.31 16.51; H147 6.10 1.33 17.50; H148 6.39 3.64 17.60; H149 7.78 4.45 16.82; H150 6.47 3.81 15.84"}, {"state": "TMEDA", "formula": "C₆H₁₆N₂", "bader_charges_e": {"N6": -1.03}}, {"state": "the surface without its Y atom and with 3 H in its place", "formula": "Y₄₇H₃O₇₂", "other_starts_relaxed_by_dft_lie_higher_by_eV": [0.07, 0.17], "bonded_neighbours_Å": {"H120": "O108 0.97", "H121": "O110 0.96", "H122": "O114 0.96", "O80": "Y60 2.18, Y53 2.19, Y68 2.25", "O108": "H120 0.97, Y106 2.28, Y99 2.29", "O88": "Y99 2.20, Y68 2.22, Y103 2.22", "O114": "H122 0.96, Y103 2.25, Y98 2.29", "O110": "H121 0.96, Y104 2.28, Y101 2.30"}, "gap_eV": {"r²SCAN+rVV10": 3.47, "HSE06-D3(BJ)": 4.33}, "dipole_e_Å": 0.17, "positions_Å": "O80 9.27 3.40 10.96; O88 9.50 0.53 12.39; O108 7.21 2.18 13.59; O110 9.44 5.61 14.13; O114 11.70 2.14 14.16; H120 8.04 2.54 13.25; H121 9.41 4.77 14.59; H122 11.26 2.61 14.87"}, {"state": "YCl₃(TMEDA)", "formula": "YC₆H₁₆N₂Cl₃", "bonded_neighbours_Å": {"Y1": "Cl3 2.49, Cl4 2.50, Cl2 2.51, N5 2.53, N10 2.56"}, "bader_charges_e": {"Y1": 2.13, "Cl2": -0.75, "Cl3": -0.74, "Cl4": -0.75, "N5": -1.09, "N10": -1.09}, "homo_lumo_gap_eV": {"r²SCAN+rVV10": 5.75, "HSE06-D3(BJ)": 6.52}, "positions_Å": "Y1 8.62 10.36 10.52; Cl2 9.77 9.80 12.67; Cl3 6.23 9.63 10.58; Cl4 9.01 12.80 10.19; N5 8.55 10.29 7.99; C6 9.74 10.93 7.41; C7 7.35 10.99 7.50; C8 8.47 8.87 7.63; C9 9.64 8.09 8.19; N10 9.74 8.23 9.66; C11 8.90 7.20 10.31; C12 11.14 8.03 10.08; H13 10.65 10.57 7.88; H14 9.68 12.00 7.59; H15 9.79 10.74 6.33; H16 6.46 10.51 7.90; H17 7.31 10.96 6.40; H18 7.37 12.02 7.83; H19 7.53 8.48 8.02; H20 8.44 8.75 6.53; H21 9.56 7.03 7.91; H22 10.57 8.46 7.75; H23 8.93 7.35 11.39; H24 9.28 6.20 10.08; H25 7.87 7.29 9.98; H26 11.20 8.07 11.16; H27 11.77 8.81 9.66; H28 11.51 7.05 9.73"}, {"state": "HCl", "formula": "HCl", "bonded_neighbours_Å": {"H1": "Cl2 1.28"}, "bader_charges_e": {"H1": 0.29, "Cl2": -0.29}}, {"state": "H₂O", "formula": "H₂O", "bonded_neighbours_Å": {"H1": "O2 0.96"}, "bader_charges_e": {"H1": 0.57, "O2": -1.14}}]}, "run_times": ["r²SCAN+rVV10 relaxation in our DFT code, with the learned potential PET-MAD choosing the steps, 24 runs (120 to 150 atoms): 65 to 1,573 s each on 16 vCPUs (AMD EPYC, AMD EPYC 9755, Intel Xeon).", "r²SCAN+rVV10 single point in our DFT code, with a search for lower electronic states, 29 runs (120 to 150 atoms): 119 to 947 s each on 16 vCPUs (AMD EPYC, AMD EPYC 9755, Intel Xeon, Intel Xeon Platinum 8259CL).", "search for low forms with the learned potential PET-MAD and D3(BJ), 21 runs (122 to 150 atoms): 953 to 5,268 s each on 16 vCPUs (AMD EPYC, Intel Xeon).", "search for low forms with the learned potential PET-MAD and D3(BJ) (120 atoms): 2,345 s on 32 vCPUs (AMD EPYC).", "rev-vdW-DF2 single point in our DFT code, with a search for lower electronic states, 5 runs (120 to 150 atoms): 70 to 216 s each on 16 vCPUs (AMD EPYC, Intel Xeon).", "RPBE single point in our DFT code, with a search for lower electronic states, 5 runs (120 to 150 atoms): 60 to 105 s each on 16 vCPUs (AMD EPYC, Intel Xeon).", "HSE06-D3(BJ) single point in our DFT code, with a search for lower electronic states, 3 runs (120 to 122 atoms): 18 to 21 s each on one H200.", "ωB97M-V single point in our DFT code, with a search for lower electronic states, 2 runs (120 to 122 atoms): 44 to 51 s each on one H200.", "HSE06-D3(BJ) single point in our DFT code, with a search for lower electronic states, 2 runs (126 to 150 atoms): 24 to 29 s each on one H100.", "ωB97M-V single point in our DFT code, with a search for lower electronic states, 3 runs (122 to 150 atoms): 58 to 80 s each on one H100.", "search for a molecule's low forms with the learned potential OrbMol-v2, 4 runs (2 to 28 atoms): 8 to 93 s each on 8 vCPUs (AMD EPYC).", "r²SCAN+rVV10 relaxation of a molecule in our DFT code, with the learned potential OrbMol-v2 choosing the steps, 4 runs (2 to 28 atoms): 13 to 39 s each on 16 vCPUs (AMD EPYC).", "r²SCAN+rVV10 single point of a molecule in our DFT code, with a search for lower electronic states, 6 runs (2 to 24 atoms): 28 to 98 s each on 8 vCPUs (AMD EPYC).", "rev-vdW-DF2 single point of a molecule in our DFT code, with a search for lower electronic states, 3 runs (2 to 24 atoms): 18 to 32 s each on 8 vCPUs (AMD EPYC).", "RPBE single point of a molecule in our DFT code, with a search for lower electronic states, 3 runs (2 to 24 atoms): 9 to 18 s each on 8 vCPUs (AMD EPYC).", "HSE06-D3(BJ) single point of a molecule in our DFT code, with a search for lower electronic states (24 atoms): 14 s on one H200.", "ωB97M-V single point of a molecule in our DFT code, with a search for lower electronic states (24 atoms): 26 s on one H200.", "r²SCAN+rVV10 single point of a molecule in our DFT code, with a search for lower electronic states, 2 runs (28 atoms): 69 to 170 s each on 16 vCPUs (AMD EPYC, Intel Xeon).", "rev-vdW-DF2 single point of a molecule in our DFT code, with a search for lower electronic states (28 atoms): 56 s on 16 vCPUs (AMD EPYC).", "RPBE single point of a molecule in our DFT code, with a search for lower electronic states (28 atoms): 65 s on 16 vCPUs (Intel Xeon).", "HSE06-D3(BJ) single point of a molecule in our DFT code, with a search for lower electronic states (28 atoms): 94 s on 16 vCPUs (AMD EPYC).", "ωB97M-V single point of a molecule in our DFT code, with a search for lower electronic states (28 atoms): 237 s on 16 vCPUs (AMD EPYC).", "HSE06-D3(BJ) single point of a molecule in our DFT code, with a search for lower electronic states, 2 runs (2 to 3 atoms): 17 to 20 s each on 8 vCPUs (AMD EPYC).", "ωB97M-V single point of a molecule in our DFT code, with a search for lower electronic states, 2 runs (2 to 3 atoms): 60 to 66 s each on 8 vCPUs (AMD EPYC).", "r²SCAN+rVV10 single point of the bulk crystal in our DFT code, with a search for lower electronic states (40 atoms): 28 s on 16 vCPUs (AMD EPYC).", "rev-vdW-DF2 single point of the bulk crystal in our DFT code, with a search for lower electronic states (40 atoms): 12 s on 16 vCPUs (AMD EPYC).", "RPBE single point of the bulk crystal in our DFT code, with a search for lower electronic states (40 atoms): 16 s on 16 vCPUs (AMD EPYC).", "HSE06-D3(BJ) single point of the bulk crystal in our DFT code, with a search for lower electronic states (40 atoms): 26 s on one H200.", "ωB97M-V single point of the bulk crystal in our DFT code, with a search for lower electronic states (40 atoms): 66 s on one H200."]}